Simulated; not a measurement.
{"formula": "CaAu2(SO4)4", "space_group": "C2/m", "property": "band gap under pressure", "method": {"name": "r²SCAN, from cells of slightly less and more volume with the shape and atoms relaxed, at 0 K", "program": "dft", "known_error": "In our tests of r²SCAN on nine mostly stiff crystals without moments, the gap's dE/d ln V was on average 1.0 eV from the measured one and its dE/dP 7 meV per GPa, though a soft crystal's error per GPa can be many times that."}, "notes": ["The slopes leave out spin–orbit coupling, which can change them.", "The remaining notes are on the crystal's structure and ground state.", "In our tests on compounds of Rh, Ir, Pd, Pt or Au with oxygen or a halogen, the gap in r²SCAN was typically 30 to 50% narrower than HSE06's, which may itself be too wide."], "caution": "Some of these results are doubtful; see the notes after them.", "values": {"gap_slope_with_pressure_meV_per_GPa": 31.8, "gap_slope_with_log_volume_eV": -0.74, "least_direct_gap_slope_with_log_volume_eV": -0.42, "hydrostatic_bulk_modulus_GPa": 23.3}, "structure": {"cell": {"a": 9.098, "b": 8.933, "c": 8.687, "beta": 110.86}, "sites": [["Ca", "2a", 0, 0, 0], ["Au", "2c", 0, 0, 0.5], ["Au", "2d", 0, 0.5, 0.5], ["S", "8j", 0.1634, 0.2493, 0.7411], ["O", "8j", 0.0168, 0.3479, 0.674], ["O", "8j", 0.1378, 0.1576, 0.8654], ["O", "8j", 0.1691, 0.1527, 0.5972], ["O", "8j", 0.1956, 0.1615, 0.2105]], "relaxed_in": "r²SCAN", "starting_structure": "a guess, made by putting other elements into another crystal's structure, and relaxing or resizing it with learned potentials"}, "ground_state": {"method": "r²SCAN", "program": "dft", "energy_above_hull_meV_per_atom": 0, "band_gap_eV": 2.32, "band_gap_with_spin_orbit_eV": 2.37, "magnetic_order": "none"}, "notes_on_the_results": {"notes": ["With 2% less and more volume (steps of 0.02 in ln V), and the shape and atoms relaxed, the pressure changes by +0.51 and −0.42 GPa, which is a bulk modulus of 23.3 GPa. Each 1% of volume changes a by 0.50%, b by 0.09% and c by 0.63%, and the angles too.", "The r²SCAN gap changes by +12 meV when squeezed and by −17 meV when stretched, so dE/d ln V is −0.74 eV and dE/dP is 31.8 meV per GPa.", "The least direct gap changes by +7 meV when squeezed and by −10 meV when stretched, so its dE/d ln V is −0.42 eV and its dE/dP is 18.0 meV per GPa.", "A slope of under 1 eV in the volume is within the method's error, so even its sign is unsure."]}, "run_times": {"this_property": ["r²SCAN relaxation in a fixed cell, 9 runs (23 atoms, 147 k-points): from 15 s (2 steps) to 37 s (6 steps) on 16 vCPUs (AMD EPYC), summing to 4.1 min.", "r²SCAN single point with band energies, 3 runs (23 atoms, 32 k-points): from 11 s (bands at 43 k-points) to 13 s (bands at 44 k-points) on 16 vCPUs (AMD EPYC), summing to 36 s.", "Together these used 75 vCPU-minutes."]}}